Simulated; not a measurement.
{"formula": "SrHfF6", "space_group": "Fm-3m", "property": "refractive index and optical absorption", "method": {"name": "r²SCAN by independent particles, moved to HSE06's gap, without excitons, local fields, phonons or spin–orbit coupling", "program": "dft", "known_error": "In our tests on 54 crystals with direct gaps over 1.2 eV, it missed the refractive index measured below the gap by 3% on average, while Abbe numbers were about a quarter too high, and absorption near the edge was often only half the measured."}, "notes": ["The onsets rest on HSE06's gap, which is too narrow in such halides, and leave out excitons, which lower a real edge and so take back part of that error. In our tests on five, that gap lay from 1.5 eV under the measured edge of absorption to 0.3 above it.", "The remaining notes are on the crystal's structure and ground state.", "The gap of a halide in r²SCAN is typically 25 to 35% too narrow, by our tests."], "caution": "The crystal's structure or ground state is in some doubt; see the notes after the results.", "structure": {"cell": {"a": 8.836}, "sites": [["Sr", "4a", 0, 0, 0], ["Hf", "4b", 0.5, 0.5, 0.5], ["F", "24e", 0.2733, 0, 0]], "relaxed_in": "r²SCAN", "starting_structure": "a calculated one from the Open Quantum Materials Database"}, "values": {"refractive_index_at_long_wavelengths": 1.36, "electronic_permittivity": 1.84, "refractive_index_at_589_nm": 1.36, "abbe_number": 88, "onset_of_direct_absorption_at_1_per_μm_eV": 9.68, "onset_above_band_gap_eV": 0.39, "onset_of_direct_absorption_at_10_per_μm_eV": 10.23, "direct_absorption_at_589_nm_per_μm": 0, "efficiency_of_an_ideal_solar_cell_0.5_μm_thick_by_direct_absorption_percent": 0.0}, "ground_state": {"method": "r²SCAN", "program": "dft", "energy_above_hull_meV_per_atom": 51, "magnetic_order": "none"}, "notes_on_the_results": {"notes": ["Every transition is moved up by 1.23 eV, which makes the least direct gap 9.28 eV, as in HSE06. That is also its band gap.", "The transition across r²SCAN's least direct gap, at Γ, is forbidden or nearly so: its Kane energy 2|p|²/m is under 0.01 eV. The first transition at that point whose mean Kane energy is 1 eV or more lies 0.38 eV higher.", "Direct absorption that is under 1 per μm, but can still matter in a thick piece, begins at the least direct gap of 9.28 eV.", "Up to 16 eV, the mean ε₂, smoothed by 0.1 eV, has peaks of 5.5 at 10.5 eV, 1.2 at 13.1 eV and 2.5 at 14.2 eV.", "The remaining notes are on the crystal's structure and ground state.", "The crystal lies 51 meV per atom above another structure of this formula, one from OQMD in space group Cmme.", "Another structure of this formula, a measured one (COD 2021000) in space group P2_1/c, lies 36 meV per atom below the crystal."]}, "run_times": {"this_property": ["HSE06 single point with band energies (8 atoms, 3×3×3 k-mesh, bands at 3 k-points): 9 s on 16 vCPUs (Intel Xeon).", "r²SCAN single point with independent-particle optics (8 atoms, 5×5×5 k-mesh, 90 bands, k·p interpolation between the k-points): 31 s on 4 vCPUs (Intel Xeon).", "r²SCAN single point with independent-particle optics (8 atoms, 5×5×5 k-mesh, 1 k-point for the optics, 36 empty bands): 9 s on 4 vCPUs (Intel Xeon).", "Together these used 5.1 vCPU-minutes."]}}